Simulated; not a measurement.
{"formula": "C20H12FeN8Pt", "space_group": "P-1", "property": "Seebeck coefficient against doping and temperature", "of": {"carriers": "electrons"}, "method": {"name": "Boltzmann equation at a constant relaxation time, on HSE06's bands with spin–orbit coupling, as our own script fitted them to its levels and r²SCAN's", "program": "The DFT code and BoltzTraP2 26.3.1", "known_error": "In our only tests with gaps over 1 eV in r²SCAN, on three oxides and TiCoSb, whose gaps reach 2.2 eV, it fell short of all 14 measured coefficients, typically by a third."}, "notes": ["BoltzTraP2 interpolated the bands from 120 k-points that symmetry leaves distinct, and misses further points near the edges by about 1 meV.", "Each mass is that of one parabolic band with as many electrons and the same conductivity or Seebeck coefficient.", "While one sign of carrier conducts, the coefficient depends on how the relaxation time changes with energy, and not on its length. The second set of values has scattering in proportion to the density of states, which in doped crystals missed measurements by more, nearly always falling short, and sometimes had the wrong sign.", "The highest power factor is sought among the dopings of 10¹⁷ to 10²¹ per cm³ that give the coefficient the carriers' own sign, and leave the Fermi level within 0.5 eV of the gap.", "Doping only moves the Fermi level in the static crystal's bands, which is crude at 10²¹ per cm³. Phonon drag and polarons are left out, and whether the crystal can be so doped or so heated isn't calculated.", "The remaining notes are on the crystal's structure and ground state.", "The gap in r²SCAN+rVV10 is typically 20 to 30% too narrow, by our tests."], "caution": "Some of these results are doubtful; see the notes after them.", "values": {"net_doping_per_cm3": [1e+18, 1e+19, 1e+20, 1e+21], "seebeck_coefficient_microvolt_per_K": {"300 K": [-736, -537, -338, -125], "600 K": [-736, -537, -337, -121], "900 K": [-740, -542, -342, -128]}, "seebeck_coefficient_with_scattering_by_density_of_states_microvolt_per_K": {"300 K": [-749, -551, -352, -142], "600 K": [-748, -549, -349, -134], "900 K": [-751, -553, -353, -140]}, "seebeck_coefficient_by_axis_microvolt_per_K": {"best conducting": {"300 K": [-733, -534, -334, -120], "600 K": [-733, -534, -334, -117], "900 K": [-734, -536, -336, -120]}, "second": {"300 K": [-772, -574, -377, -175], "600 K": [-765, -567, -367, -150], "900 K": [-781, -583, -384, -178]}, "third": {"300 K": [-731, -533, -330, -110], "600 K": [-729, -530, -330, -117], "900 K": [-745, -547, -348, -141]}}, "conductivity_over_relaxation_time_1e18_per_ohm_m_s": {"300 K": [0.0014, 0.014, 0.14, 1.2], "600 K": [0.00091, 0.0091, 0.089, 0.76], "900 K": [0.00067, 0.0066, 0.065, 0.55]}, "conductivity_over_relaxation_time_by_axis_1e18_per_ohm_m_s": {"best conducting": {"300 K": [0.0037, 0.037, 0.36, 3.2], "600 K": [0.0023, 0.023, 0.23, 1.9], "900 K": [0.0017, 0.017, 0.16, 1.4]}, "second": {"300 K": [0.00032, 0.0032, 0.032, 0.33], "600 K": [0.00027, 0.0027, 0.027, 0.26], "900 K": [0.00023, 0.0023, 0.023, 0.21]}, "third": {"300 K": [0.00019, 0.0019, 0.018, 0.15], "600 K": [0.00011, 0.0011, 0.011, 0.091], "900 K": [8.2e-05, 0.00082, 0.0081, 0.067]}}, "fermi_level_above_the_conduction_band_bottom_eV": {"300 K": [-0.19, -0.13, -0.06, 0.0], "600 K": [-0.4, -0.28, -0.16, -0.02], "900 K": [-0.61, -0.43, -0.25, -0.05]}, "conductivity_mass_in_electron_masses": {"300 K": [20, 20, 20, 23], "600 K": [31, 31, 32, 37], "900 K": [42, 42, 43, 51]}, "seebeck_mass_in_electron_masses": {"300 K": [6.5, 6.5, 6.4, 4.7], "600 K": [3.3, 3.3, 3.2, 2.3], "900 K": [2.2, 2.2, 2.2, 1.6]}, "highest_power_factor_over_relaxation_time_1e10_W_per_m_K2_s": {"300 K": 2.4, "600 K": 1.5, "900 K": 1.2}, "doping_at_that_power_factor_per_cm3": {"300 K": 4e+20, "600 K": 4e+20, "900 K": 5e+20}, "seebeck_coefficient_at_that_power_factor_microvolt_per_K": {"300 K": -204, "600 K": -202, "900 K": -204}, "gap_of_these_bands_eV": 2.79}, "structure": {"cell": {"a": 7.058, "b": 7.068, "c": 9.916, "alpha": 72.4, "beta": 74.95, "gamma": 89.86}, "sites": [["Fe", "1a", 0, 0, 0], ["Pt", "1e", 0.5, 0.5, 0], ["C", "2i", 0.0571, 0.2393, 0.4907], ["C", "2i", 0.0802, 0.6138, 0.7109], ["C", "2i", 0.0805, 0.3221, 0.3391], ["C", "2i", 0.1308, 0.7806, 0.4091], ["C", "2i", 0.1407, 0.8612, 0.2589], ["C", "2i", 0.213, 0.1738, 0.5536], ["C", "2i", 0.2677, 0.6332, 0.6109], ["C", "2i", 0.295, 0.7168, 0.4618], ["C", "2i", 0.3057, 0.6997, 0.9762], ["C", "2i", 0.3188, 0.3063, 0.9777], ["N", "2i", 0.0161, 0.0916, 0.7896], ["N", "2i", 0.188, 0.8145, 0.9733], ["N", "2i", 0.1968, 0.1073, 0.6946], ["N", "2i", 0.2033, 0.1929, 0.974], ["H", "2i", 0.0635, 0.5477, 0.8275], ["H", "2i", 0.2254, 0.3368, 0.2626], ["H", "2i", 0.2803, 0.8841, 0.176], ["H", "2i", 0.3602, 0.178, 0.4828], ["H", "2i", 0.3908, 0.5798, 0.6544], ["H", "2i", 0.439, 0.7348, 0.3838]], "relaxed_in": "r²SCAN+rVV10", "starting_structure": "a measured one from the Crystallography Open Database"}, "ground_state": {"method": "r²SCAN+rVV10", "program": "dft", "energy_above_hull_meV_per_atom": 250, "magnetic_order": "none"}, "notes_on_the_results": {"notes": ["The electrons are so heavy that they may hop rather than move in bands, which the calculation assumes.", "The bands are r²SCAN's, corrected by a fit to HSE06's own levels at 61 k-points. Near the edges the fit misses a point that is left out of it by about 20 meV, on average.", "The bands have a gap of 2.79 eV, against a gap of 1.60 eV in r²SCAN with spin–orbit coupling.", "Within 0.3 eV of their bottom, the conduction bands have minima at the zone-boundary point k = (0, 0, 0.5) (one valley). Here k is in the reciprocal axes of the conventional cell. Near the valence band's top the fit misses one of HSE06's own levels by 68 meV. Valleys with a barrier of under 15 meV between them count as one.", "The values without an axis are for grains of all orientations side by side. In so low a symmetry the axes are the conductivity's principal ones, which are found anew at each doping and temperature. It can conduct under 5% as well along the third as it does at best, so the coefficient there is of little use."]}, "run_times": {"this_property": ["r²SCAN single point, 2 runs (42 atoms): 8 s (30 k-points) and 21 s (120 k-points) on 16 vCPUs (AMD EPYC).", "r²SCAN single point with band energies, 2 runs (42 atoms, 30 k-points): 15 s (bands at 23 k-points) and 20 s (bands at 106 k-points) on 16 vCPUs (AMD EPYC).", "r²SCAN+SOC single point with band energies, 5 runs (42 atoms, 30 k-points): from 28 s (bands at 7 k-points) to 1.9 min (bands at 61 k-points) on 16 vCPUs (Intel Xeon), summing to 5.3 min.", "Gaussian-process model of a hybrid's correction to the bands, 5 runs: 1 to 2 s each on 4 vCPUs (AMD EPYC), summing to 9 s.", "HSE06+SOC single point with band energies, 5 runs (42 atoms, 12 k-points, light settings): from 2.5 min (bands at 9 k-points) to 3.5 min (bands at 12 k-points) on 32 vCPUs (Intel Xeon), summing to 15 min.", "BoltzTraP2, band interpolation and Boltzmann transport (42 atoms, 8 bands, 120 irreducible k-points): 3 s on 4 vCPUs (AMD EPYC).", "BoltzTraP2, band interpolation and search for valleys (42 atoms, 8 bands, 120 irreducible k-points): 2 s on 4 vCPUs (AMD EPYC).", "Together these used 9.9 vCPU-hours."]}}